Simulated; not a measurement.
{"formula": "Rb3Hg2MnCl9", "space_group": "P-3m1", "property": "magnetocrystalline anisotropy and orbital moments", "method": {"name": "r²SCAN with spin–orbit coupling, in the projected form, by second variation", "program": "dft", "known_error": "On insulators with first-row d³ or high-spin d⁵ ions in our tests, it missed the measured anisotropy by up to 0.35 meV per magnetic atom. On eight of those in the DFT code, second variation missed by up to 0.13 meV, which was half of that crystal's measured value, and gave the wrong sign for one with a tiny anisotropy. r²SCAN has no unique form for spins that can tilt. On 60 random magnets with small cells, in the DFT code but with older PAW data and coarser k-meshes, the spin–orbit part in its multicollinear form, which we trust less, differed from the projected form's by a median of 21%, and had the other sign for 6. In the projected form, second variation came within 10% of self-consistent runs for 56 of the 58 of those that had both."}, "notes": ["These values belong to the calculated collinear order, which may well not be the real one, and another order would have others.", "Spin–orbit coupling is added to the collinear state by second variation. In r²SCAN the spin moments within atomic spheres are Mn ±4.37 μB. This calculation leaves out the U, so its moments and gap differ from the ground state's. Without spin–orbit coupling, and on a rough k-mesh, the gap is about 0.3 eV.", "With so heavy an element, second variation can be a third off a self-consistent result.", "The anisotropy is for 0 K, and includes the dipolar energy. We haven't tested the orbital moments against measurements.", "The remaining notes are on the crystal's structure and ground state.", "A non-collinear magnetic order, of which none was calculated, may be lower.", "In our tests on five chlorides and bromides, the gap in r²SCAN with a U was up to 1.5 eV too narrow.", "r²SCAN+U+rVV10 can choose the wrong magnetic order, or give one to a crystal that really has none."], "structure": {"cell": {"a": 7.313, "c": 8.964}, "sites": [["Rb", "1a", 0, 0, 0], ["Rb", "2d", "1/3", "2/3", 0.3319], ["Hg", "2d", "1/3", "2/3", 0.8262], ["Mn", "1b", 0, 0, 0.5], ["Cl", "3e", 0.5, 0, 0], ["Cl", "6i", 0.1618, 0.8382, 0.6603]], "relaxed_in": "r²SCAN+U+rVV10 (U = 1.7 eV on Mn)", "starting_structure": "a calculated one from the Alexandria database"}, "values": {"anisotropy_constant_MJ_per_m3": 0.0033, "anisotropy_energy_meV_per_magnetic_atom": 0.0086, "easy_axis": "[−0.23 −0.47 1]", "hard_axis": "[0.50 1 0.23]", "direction_is_clear_of_the_known_error": false, "orbital_moments_μB": {"spins along [−0.23 −0.47 1]": {"Mn": 0.003}, "spins along a": {"Mn": 0.003}}}, "ground_state": {"method": "r²SCAN+U+rVV10", "program": "dft", "energy_above_hull_meV_per_atom": 31, "magnetic_order": "antiferromagnetic"}, "notes_on_the_results": {"notes": ["In the calculated order, spins are opposed in 2/3 of the Mn–Mn pairs at 7.31 Å and in all at 8.96 Å. The real crystal's pattern can be another.", "The easiest direction comes out as [−0.23 −0.47 1]. Spins along a cost 0.0086 meV per magnetic atom more, and along [0.50 1 0.23], the hardest, 0.0393. The barrier between the first two is K = 0.0033 MJ/m³. K is less than semilocal functionals usually miss by in an insulator, so which direction is easier isn't settled. The order has less symmetry than the crystal, and this is for the domain whose spins are reversed by the shortest step along [110] and kept by that along a.", "In meV per magnetic atom, the energy along a less that along [−0.23 −0.47 1] is made of +0.0154 from spin–orbit coupling in second variation and −0.0068 from the dipolar fields between the atoms (without a sample's shape). Half the change in each element's spin–orbit energy is Rb +0.0000, Hg +0.0159, Mn −0.0022, Cl +0.0021. That splits what two elements cause together equally between them, and would add up to the first part if second order were exact.", "Orbital moments are means over a site's atoms, projected on orthogonalised (Löwdin) atomic orbitals, in second variation, and positive where parallel to the atom's spin.", "The dipolar part is summed over the spin density of the run without spin–orbit coupling. It leaves out each atom's field on itself, taking an atom to be all the points that lie nearest to it. With touching spheres as the atoms, it would be −0.0066 meV per magnetic atom, in place of −0.0068.", "In its projected form, r²SCAN sees the spin density only along the direction that is being tested, so a tilt of the spins away from that direction has no exchange field.", "The finest k-mesh has 240 points, with a smearing of 0.05 eV. The directions are compared by their free energies at that smearing. The PAW data and the cutoff, of 528 eV, are the defaults of the DFT code."]}, "run_times": {"this_property": ["r²SCAN single point (30 atoms, 30 k-points, spin-polarised): 57 s on 8 vCPUs (Intel Xeon).", "NumPy and SciPy, dipolar sum over the spin density: 32 s on 8 vCPUs (Intel Xeon).", "r²SCAN single point with force-theorem magnetic anisotropy, continued from the converged state, 2 runs (30 atoms, 30 k-points, spin-polarised): 3.8 min and 11 min (240-point k-mesh for the non-self-consistent bands) on 8 vCPUs (Intel Xeon).", "Together these used 2.1 vCPU-hours."]}}